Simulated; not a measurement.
{"formula": "Ba2YInSe5", "space_group": "Cmc2_1", "property": "relaxed structure and formation energy", "method": {"name": "r²SCAN+rVV10", "program": "dft", "known_error": "On compounds with a large volume per atom in our tests, it missed measured formation enthalpies by 0.06 eV per atom and volumes by 1.7% on average. Its competing phases and elements may have used any of our builds. Put on one zero, their energies agreed within 0.13 meV per atom in nine of ten, but about one magnetic run in fifty ended in another state."}, "notes": ["A learned potential took the relaxation's first steps, and DFT finished it. No distortion of lower symmetry was looked for, except any that an order of spins or orbitals brings, so the crystal may be unstable against one.", "The hull is built from a list of measured and predicted phases of these elements, in the same method. Most of those were relaxed by a learned potential and then loosely by DFT, which in a few left the potential's cell as it was.", "In our tests the cohesive energies of 22 transition metals missed by 0.4 eV per atom on average, and a compound carries its elements' errors in proportion.", "A label such as Ba1 counts that element's sites, in the structure's order.", "The formation energy is relative to bcc Ba, hcp Y (ferromagnetic in r²SCAN+rVV10, unlike the real metal; the moments lower that metal by about 40 meV per Y atom), fcc In and trigonal Se.", "Our list of phases has no other structure of this formula, so none was compared.", "The gap in r²SCAN+rVV10 is typically 20 to 30% too narrow, by our tests."], "values": {"formation_energy_eV_per_atom": -1.938, "energy_above_hull_meV_per_atom": 0, "cohesive_energy_eV_per_atom": 4.71, "band_gap_eV": 1.58, "gap_is_direct": true, "least_direct_gap_eV": 1.58, "density_g_per_cm3": 5.42, "volume_Å3_per_atom": 29.72, "magnetic_order": "none", "dimensions_of_bonding": 3, "is_polar": true, "nearest_neighbours_Å": {"In–Se": 2.52, "Y–Se": 2.76, "Ba–Se": 3.26}, "neighbours": {"Ba1 and Ba2": "8 Se at 3.26 to 3.84 Å", "Y": "6 Se at 2.76 to 3.06 Å [YSe₆ octahedron, uneven bonds, angles 84 to 98°]", "In": "4 Se (1 at 2.52, 2 at 2.62 and 1 at 2.70 Å) [InSe₄, with angles of 96, 102, 109 and 121°]", "Se1": "2 In at 2.62 Å (109° apart), 1 Y at 3.06 Å and 2 Ba at 3.60 and 3.84 Å", "Se2": "2 Y at 2.84 Å (98° apart) and 3 Ba (1 at 3.28 and 2 at 3.31 Å)", "Se3": "1 In at 2.70 Å, 2 Y at 2.95 Å and 3 Ba (1 at 3.47 and 2 at 3.54 Å)", "Se4": "1 Y at 2.76 Å and 4 Ba (2 at 3.26 and 2 at 3.28 Å)", "Se5": "1 In at 2.52 Å and 4 Ba (2 at 3.27 and 2 at 3.33 Å)"}, "shortest_distances_of_other_pairs_Å": {"Y–In": 3.83}, "lowest_mixture_of_other_formulas": [{"formula": "Ba2In2Se5", "space_group": "Pbca", "share_of_atoms": 0.5, "formation_energy_eV_per_atom": -1.519, "structure_is_from": "the Materials Project"}, {"formula": "BaY2Se4", "space_group": "Pnma", "share_of_atoms": 0.389, "formation_energy_eV_per_atom": -2.323, "structure_is_from": "the Materials Project"}, {"formula": "BaSe", "space_group": "Fm-3m", "share_of_atoms": 0.111, "formation_energy_eV_per_atom": -2.395, "structure_is_from": "the Materials Project"}], "energy_above_that_mixture_meV_per_atom": -9}, "measured": ["Measured at 153 K: a = 4.252 Å, b = 18.740 Å and c = 13.271 Å (Yin et al., Inorganic Chemistry, 2012; COD 4329518). The relaxed volume is 1.2% larger. In the measured cell, the relaxed fractional coordinates put every atom within 0.01 Å of its measured place.", "Measured: band gap 2.31 eV (powder, diffuse reflectance).", "Measured: volume 29.37 Å³/atom (153 K, diffraction)."], "structure": {"cell": {"a": 4.27, "b": 18.811, "c": 13.322}, "sites": [["Ba", "4a", 0, 0.1172, 0], ["Ba", "4a", 0, 0.1325, 0.3679], ["Y", "4a", 0, 0.2107, 0.6639], ["In", "4a", 0, 0.4482, 0.2449], ["Se", "4a", 0, 0.05, 0.6314], ["Se", "4a", 0, 0.291, 0.0238], ["Se", "4a", 0, 0.3129, 0.3127], ["Se", "4a", 0, 0.3568, 0.6813], ["Se", "4a", 0, 0.4948, 0.9163]], "relaxed_in": "r²SCAN+rVV10", "before_relaxation": {"source": "a measured one from the Crystallography Open Database", "space_group": "Cmc2_1", "cell": {"a": 4.252, "b": 18.74, "c": 13.271}, "sites": [["Ba", "4a", 0, 0.1171, 0], ["Ba", "4a", 0, 0.1325, 0.3682], ["Y", "4a", 0, 0.211, 0.6635], ["In", "4a", 0, 0.4481, 0.2447], ["Se", "4a", 0, 0.0502, 0.6319], ["Se", "4a", 0, 0.291, 0.0235], ["Se", "4a", 0, 0.313, 0.3119], ["Se", "4a", 0, 0.357, 0.6816], ["Se", "4a", 0, 0.4951, 0.9156]]}}, "notes_on_the_results": {"notes": ["Through its 8 Se, Ba1 shares faces with 3 Ba, edges with 3 Ba, 3 Y and 2 In, and corners with 4 Ba, 3 Y and 2 In. Through its 8 Se, Ba2 shares faces with 3 Ba and 1 Y, edges with 3 Ba and 2 Y, and corners with 4 Ba, 2 Y and 5 In. Through its 6 Se, Y shares a face with 1 Ba, edges with 5 Ba, 2 Y and 2 In, and corners with 5 Ba. Through its 4 Se, In shares edges with 2 Ba and 2 Y, and corners with 7 Ba and 2 In (In–Se–In 109°).", "The relaxed crystal is itself among the listed phases, one from the Materials Project, and the Materials Project or the COD lists a sample in its space group.", "No moments survive from a start with parallel spins.", "The band gap is direct, at Γ."]}, "run_times": {"relaxation_and_ground_state": ["r²SCAN+rVV10 single point (18 atoms, 20 k-points, spin-polarised): 67 s on 4 vCPUs (AMD EPYC).", "r²SCAN+rVV10 single point (18 atoms, 80 k-points): 15 s on 16 vCPUs (AMD EPYC).", "r²SCAN+rVV10 relaxation (18 atoms, 20 k-points, 7 steps): 23 s on 16 vCPUs (AMD EPYC).", "r²SCAN+rVV10 single point with band energies (18 atoms, 20 k-points, bands at 48 k-points): 22 s on 16 vCPUs (AMD EPYC).", "r²SCAN+rVV10 single point with band energies (18 atoms, 20 k-points, bands at 4 k-points): 32 s on 4 vCPUs (AMD EPYC).", "Together these used 23 vCPU-minutes."]}}